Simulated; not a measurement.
{"material": "amorphous Ge₃₆Sb₃₁Te₃₃", "nominal_atomic_percent": {"Ge": 36.0, "Sb": 31.0, "Te": 33.0}, "how_its_cells_were_made": "A learned potential (a NEP) cooled 6 melts of about 100 atoms (starting temperature 1200 K) at 0.7 K/ps, under 0.3 GPa, and another, PET-MAD, annealed them. VASP, in r²SCAN+rVV10 without spin, then relaxed each glass's atoms and volume at 0 K. The melts were cooled under a load, which was chosen to bring six trial glasses near their measured densities. So fast a quench leaves more disorder than a real glass has, and the composition may really crystallise or unmix.", "cells": 6, "density": {"method": "The volume that VASP's r²SCAN+rVV10 gave after the learned potential's quench.", "known_error": "It was about 4% under the measured density in 32 chalcogenide glasses and films.", "g_per_cm3": 5.79}, "thermal_conductivity": {"method": "Calculated by the harmonic theory of Allen and Feldman, in r²SCAN+rVV10 without spin, by our plane-wave PAW DFT code. That relaxed each cell's atoms again at its volume, to 0.003 eV/Å, and found its force constants by perturbation theory, at 300 eV and Γ. They were interpolated to 4×4×4 wavevectors. The long-ranged forces of the Born charges are left out in every cell, where the filled and empty levels at that k-point, which may be a defect's, lie within 0.5 eV, and the levels there are smeared by 0.05 eV. A mode's diffusivity sums its couplings to the others by the heat flux, and we gave that sum's delta function a Gaussian's standard deviation of 0.32 to 0.34 meV, which is four spacings of the lower half of the modes. The modes have Bose–Einstein statistics, and the structure is frozen at every temperature. Anharmonicity, the long free paths of sound waves, any electrons' heat and a film's interfaces are left out.", "known_error": "It usually reads low, and it failed its check on changes. For about 35 chalcogenide glasses and films at room temperature, it gave a median of about 0.75 of the measured value, and 0.6 to 1.15 for eight in ten. Most bulk selenides read about 0.7, as did Ge₂Sb₂Te₅, the best-measured film, while one laboratory's films and two Te-rich glasses mostly read high. It followed the changes among bulk Ge–Ga–Se glasses, but among like tellurides it did worse than assuming none. Other temperatures are unchecked, and many such glasses soften or crystallise below 600 K.", "numerical_tests": "In tests on about ten chalcogenide cells, another k-point moved the value at 300 K by up to 4%, and the recommended 500 eV by about 1% at most. Leaving out the Born charges' forces lowered it by 2 to 6%. VASP's force constants, with our own sum, gave 7% more in one cell. Twice the atoms moved GeSe₂'s by −1 ± 3%.", "at_300_k_w_per_m_k": 0.173, "its_standard_error_over_the_cells": 0.004, "by_cell_at_300_k_w_per_m_k": {"1": 0.167, "2": 0.164, "3": 0.176, "4": 0.167, "5": 0.192, "6": 0.169}, "thermal_diffusivity_at_300_k_mm2_per_s": 0.131, "by_temperature_w_per_m_k": {"100 K": 0.16, "150 K": 0.168, "200 K": 0.17, "250 K": 0.172, "300 K": 0.173, "400 K": 0.173, "500 K": 0.174, "600 K": 0.174}}, "minimum_thermal_conductivity": {"method": "Cahill and Pohl's formula, for comparison, with the speeds of sound from Voigt's averages of VASP's r²SCAN+rVV10 elastic constants. For those a learned potential proposed how the ions follow a strain.", "known_error": "It reads high. For about 35 chalcogenides, the value at 300 K was a median 1.3 times the measured one, and 1.1 to 2.1 for eight in ten. Such cells' Young's moduli average about 14% under the measured ones, so the speeds are probably a little low.", "longitudinal_and_transverse_speeds_km_per_s": [2.73, 1.53], "at_300_k_w_per_m_k": 0.32, "at_high_temperature_w_per_m_k": 0.33}, "thermodynamics": {"method": "Our harmonic sums over the same r²SCAN+rVV10 modes of our DFT code, at constant volume.", "known_error": "They weren't checked against measurements. They leave out anharmonicity, expansion, the glass transition and the configurational entropy.", "heat_capacity_j_per_g_k": {"100 K": 0.183, "150 K": 0.208, "200 K": 0.219, "250 K": 0.225, "300 K": 0.228, "400 K": 0.231, "500 K": 0.233, "600 K": 0.233}, "vibrational_entropy_at_300_k_j_per_k_and_mole_of_atoms": 45.3, "zero_point_energy_mev_per_atom": 21.3}, "vibrations": {"method": "Our sums over the same harmonic r²SCAN+rVV10 modes and Allen–Feldman diffusivities of our DFT code, with the cells pooled. A participation ratio is 1 where all atoms share a mode's energy equally.", "known_error": "They weren't checked against measurements. In four cells of various glasses, VASP's wavenumbers agreed within about 5 cm⁻¹ (root mean square). So small a cell describes the lowest band poorly, and overstates a localised mode's participation ratio.", "columns": ["per cent of the modes", "their mean diffusivity in mm²/s", "per cent of the conductivity at 300 K", "their mean participation ratio at Γ"], "by_wavenumber_per_cm": {"0 to 20": [1.9, 0.633, 9.6, 0.24], "20 to 40": [9.4, 0.319, 23.7, 0.44], "40 to 60": [14.6, 0.23, 26.4, 0.49], "60 to 80": [15.2, 0.169, 20.1, 0.49], "80 to 100": [9.1, 0.106, 7.5, 0.35], "100 to 120": [6.3, 0.071, 3.4, 0.23], "120 to 140": [7.0, 0.056, 3.0, 0.24], "140 to 160": [9.5, 0.043, 3.1, 0.21], "160 to 180": [7.7, 0.025, 1.5, 0.15], "180 to 200": [6.0, 0.019, 0.8, 0.12], "200 to 220": [5.8, 0.015, 0.6, 0.08], "220 to 240": [3.8, 0.01, 0.3, 0.07], "240 to 260": [2.4, 0.004, 0.1, 0.06], "260 to 280": [1.2, 0.003, 0.0, 0.04], "280 to 300": [0.2, 0.0, 0.0, 0.03]}}, "run_times": ["r²SCAN+rVV10 relaxation, perturbation theory and Allen–Feldman sums in our DFT code, 6 runs (97 to 103 atoms): 676 to 3,611 s each on 16 vCPUs (AMD EPYC)."]}